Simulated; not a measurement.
{"formula": "CsLuHgTe3", "space_group": "Cmcm", "property": "Bader charges", "method": {"name": "r²SCAN+rVV10, with Bader's analysis of the density", "program": "our DFT code", "known_error": "In our tests on over 100 crystals, our DFT code's and VASP's mean charges of an element differed by 0.01 e in the median, and by about 0.3 e at most, in perchlorates, where our DFT code's match a calculation with all the electrons."}, "notes": ["Sites are numbered by element in the order of the structure's list, and are given only where an element's atoms differ by 0.05 e or more.", "A Bader charge is not an oxidation state: in a salt it's usually smaller, and in an alloy it also counts how the atoms share the space.", "Our own script averages the atoms' charges, and gives any maximum of the density on a bond between two like atoms of a non-metal or metalloid to those atoms.", "The values leave out spin–orbit coupling.", "The remaining notes are on the crystal's structure and ground state.", "The gap in r²SCAN+rVV10 is typically 20 to 30% too narrow, by our tests.", "With spin–orbit coupling a gap in r²SCAN+rVV10 is usually too narrow, so it needn't be nearer the real one than the gap without."], "values": {"mean_charges_e": {"Cs": 0.78, "Lu": 1.84, "Hg": 0.02, "Te": -0.88}, "charges_of_unlike_sites_e": {"Te1": -0.82, "Te2": -0.91}, "mean_basin_volumes_Å3": {"Cs": 38.7, "Lu": 16.1, "Hg": 26.1, "Te": 44.7}}, "structure": {"cell": {"a": 4.421, "b": 16.711, "c": 11.642}, "sites": [["Cs", "4c", 0, 0.249, 0.25], ["Lu", "4a", 0, 0, 0], ["Hg", "4c", 0, 0.5473, 0.25], ["Te", "4c", 0, 0.9369, 0.25], ["Te", "8f", 0, 0.376, 0.5387]], "relaxed_in": "r²SCAN+rVV10", "starting_structure": "a calculated one, made by putting other elements into a structure from the Materials Project or the Crystallography Open Database and relaxing it with the learned potential PET-OMat"}, "ground_state": {"method": "r²SCAN+rVV10", "program": "our DFT code", "energy_above_hull_meV_per_atom": 0, "magnetic_order": "none"}, "run_times": {"this_property": ["Our DFT code, r²SCAN+rVV10 single point with Bader charges (12 atoms, 120 k-points): 98 s on 4 vCPUs (Intel Xeon)."]}}